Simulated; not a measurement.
{"formula": "Ca3Fe2Mo2O12", "space_group": "P1", "property": "electric field gradients and quadrupole couplings", "method": {"name": "r²SCAN+U (U = 2.5 eV on Fe and 2.7 eV on Mo)", "program": "dft", "known_error": "In our tests on 74 crystals, none a known magnet or with a U, 83 quadrupole couplings lay typically 10% from the measured ones, but small ones can be far off, and in four salts with nearly degenerate d orbitals Fe's Mössbauer splittings were mostly 1.6 to 3 times too large."}, "notes": ["The gradients are for atoms at rest. Vzz is the tensor's principal value of largest size. A coupling is the size of eQVzz/h, for the isotope's tabulated quadrupole moment Q (Stone, IAEA, INDC(NDS)-0833, 2021). A site's number counts its element's sites in the structure's order.", "The gradients are those of the magnetic state, whose order, uneven filling of the orbitals or slight distortion can give a site a gradient or an asymmetry that the structure's symmetry forbids. Where it makes a site's atoms differ, the largest is given. An NQR line leaves out the hyperfine field of that order, which would split it.", "The remaining notes are on the crystal's structure and ground state.", "In our tests on oxides, the gap in r²SCAN with a U missed measured ones by 0.5 eV on average, and was about as often too wide as too narrow.", "r²SCAN+U can choose the wrong magnetic order, or give one to a crystal that really has none."], "caution": "Some of these results are doubtful; see the notes after them.", "structure": {"cell": {"a": 5.351, "b": 5.462, "c": 7.679, "alpha": 89.8, "beta": 89.77, "gamma": 89.8}, "sites": [["Ca", "1a", 0, 0, 0], ["Ca", "1a", 0.0155, 0.0912, 0.4982], ["Ca", "1a", 0.4937, 0.6022, 0.498], ["Fe", "1a", 0.004, 0.5546, 0.2536], ["Fe", "1a", 0.502, 0.0622, 0.7427], ["Mo", "1a", 0.0006, 0.5444, 0.7623], ["Mo", "1a", 0.5115, 0.0613, 0.2349], ["O", "1a", 0.0785, 0.5573, 0.9915], ["O", "1a", 0.2119, 0.8288, 0.7073], ["O", "1a", 0.2216, 0.8461, 0.2855], ["O", "1a", 0.2877, 0.341, 0.6923], ["O", "1a", 0.3052, 0.3264, 0.2998], ["O", "1a", 0.4289, 0.0713, 0.003], ["O", "1a", 0.5842, 0.0267, 0.4927], ["O", "1a", 0.7156, 0.7765, 0.2106], ["O", "1a", 0.7312, 0.7516, 0.7804], ["O", "1a", 0.8055, 0.2444, 0.2138], ["O", "1a", 0.823, 0.2443, 0.7802], ["O", "1a", 0.9215, 0.5286, 0.5011]], "relaxed_in": "r²SCAN+U (U = 2.5 eV on Fe and 2.7 eV on Mo)", "starting_structure": "a calculated one from the Alexandria database"}, "values": {"sites": {"Ca1": {"Vzz_1e21_V_per_m2": 1.51, "asymmetry": 0.49, "isotope": "43Ca", "quadrupole_coupling_size_MHz": 1.49, "highest_NQR_line_MHz": 0.312}, "Ca2": {"Vzz_1e21_V_per_m2": -1.36, "asymmetry": 0.48, "isotope": "43Ca", "quadrupole_coupling_size_MHz": 1.34, "highest_NQR_line_MHz": 0.281}, "Ca3": {"Vzz_1e21_V_per_m2": -2.55, "asymmetry": 0.2, "isotope": "43Ca", "quadrupole_coupling_size_MHz": 2.52, "highest_NQR_line_MHz": 0.537}, "Fe1": {"Vzz_1e21_V_per_m2": -1.31, "asymmetry": 0.69}, "Fe2": {"Vzz_1e21_V_per_m2": 1.06, "asymmetry": 0.43}, "Mo1": {"Vzz_1e21_V_per_m2": -5.3, "asymmetry": 0.34, "isotope": "95Mo", "quadrupole_coupling_size_MHz": 2.82, "highest_NQR_line_MHz": 0.827}, "Mo2": {"Vzz_1e21_V_per_m2": -5.37, "asymmetry": 0.48, "isotope": "95Mo", "quadrupole_coupling_size_MHz": 2.86, "highest_NQR_line_MHz": 0.823}, "O1": {"Vzz_1e21_V_per_m2": -2.41, "asymmetry": 0.83, "Vzz_axis": "at 65° to its shortest bond (to Mo)", "isotope": "17O", "quadrupole_coupling_size_MHz": 1.49, "highest_NQR_line_MHz": 0.406}, "O2": {"Vzz_1e21_V_per_m2": 4.79, "asymmetry": 0.45, "Vzz_axis": "towards a neighbouring Fe", "isotope": "17O", "quadrupole_coupling_size_MHz": 2.96, "highest_NQR_line_MHz": 0.857}, "O3": {"Vzz_1e21_V_per_m2": 4.44, "asymmetry": 0.59, "Vzz_axis": "at 17° to its shortest bond (to Mo)", "isotope": "17O", "quadrupole_coupling_size_MHz": 2.75, "highest_NQR_line_MHz": 0.778}, "O4": {"Vzz_1e21_V_per_m2": 5.07, "asymmetry": 0.17, "Vzz_axis": "towards a neighbouring Fe", "isotope": "17O", "quadrupole_coupling_size_MHz": 3.14, "highest_NQR_line_MHz": 0.935}, "O5": {"Vzz_1e21_V_per_m2": 3.67, "asymmetry": 0.69, "Vzz_axis": "towards a neighbouring Fe", "isotope": "17O", "quadrupole_coupling_size_MHz": 2.27, "highest_NQR_line_MHz": 0.633}, "O6": {"Vzz_1e21_V_per_m2": 3.06, "asymmetry": 0.49, "Vzz_axis": "towards a neighbouring Fe", "isotope": "17O", "quadrupole_coupling_size_MHz": 1.89, "highest_NQR_line_MHz": 0.545}, "O7": {"Vzz_1e21_V_per_m2": 4.87, "asymmetry": 0.39, "Vzz_axis": "along c", "isotope": "17O", "quadrupole_coupling_size_MHz": 3.01, "highest_NQR_line_MHz": 0.88}, "O8": {"Vzz_1e21_V_per_m2": 3.49, "asymmetry": 0.71, "Vzz_axis": "at 17° to its shortest bond (to Mo)", "isotope": "17O", "quadrupole_coupling_size_MHz": 2.16, "highest_NQR_line_MHz": 0.6}, "O9": {"Vzz_1e21_V_per_m2": -2.06, "asymmetry": 0.73, "Vzz_axis": "at 85° to its shortest bond (to Mo)", "isotope": "17O", "quadrupole_coupling_size_MHz": 1.27, "highest_NQR_line_MHz": 0.352}, "O10": {"Vzz_1e21_V_per_m2": 3.29, "asymmetry": 0.65, "Vzz_axis": "towards a neighbouring Fe", "isotope": "17O", "quadrupole_coupling_size_MHz": 2.04, "highest_NQR_line_MHz": 0.571}, "O11": {"Vzz_1e21_V_per_m2": 4.14, "asymmetry": 0.39, "Vzz_axis": "at 21° to its shortest bond (to Mo)", "isotope": "17O", "quadrupole_coupling_size_MHz": 2.56, "highest_NQR_line_MHz": 0.747}, "O12": {"Vzz_1e21_V_per_m2": 4.64, "asymmetry": 0.32, "Vzz_axis": "along c (towards a neighbouring Fe)", "isotope": "17O", "quadrupole_coupling_size_MHz": 2.87, "highest_NQR_line_MHz": 0.845}}}, "ground_state": {"method": "r²SCAN+U", "program": "dft", "energy_above_hull_meV_per_atom": 101, "magnetic_order": "antiferromagnetic"}, "notes_on_the_results": {"notes": ["By Löwdin's projections, O2's p orbital along the axis of Vzz holds 1.61 electrons, and the two across it 1.71 each on average; O4's p orbital along the axis of Vzz holds 1.61 electrons, and the two across it 1.71 each on average; O7's p orbital along the axis of Vzz holds 1.62 electrons, and the two across it 1.72 each on average. These counts move charge from anions to cations, so they compare only between sites with like neighbours, and to about 0.03 electron. In our tests an imbalance of under 0.2 electron followed the gradient poorly.", "Where the asymmetry is near 1, Vzz's sign and axis say little."]}, "run_times": {"this_property": ["r²SCAN+U single point with electric field gradients (38 atoms, 96 k-points, spin-polarised): 2.1 min on 16 vCPUs (AMD EPYC).", "r²SCAN+U single point (38 atoms, 96 k-points, spin-polarised): 2.2 min on 16 vCPUs (AMD EPYC).", "Together these used 69 vCPU-minutes."]}}